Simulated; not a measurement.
{"formula": "CuP2", "space_group": "P2_1/c", "property": "the band gap in LAK, TASK, mTASK or HLE17, semilocal stand-ins for a hybrid", "method": {"name": "a meta-GGA made for gaps, starting from the crystal as relaxed in r²SCAN", "program": "VASP 6.6.1", "settings": {"functional": "LAK"}, "run_in": "LAK", "in_general": "Each meta-GGA is self-consistent on the ground state's structure and magnetic order, without spin–orbit coupling. In our tests against measured gaps, mean errors for s–p semiconductors and wide-gap insulators were: TASK +0.1 and −0.5 eV, mTASK +0.4 and +0.5, LAK −0.2 and −2.4, HLE17 −0.3 and −1.7, and r²SCAN −0.6 and −2.5. All were low for oxides with empty d shells, and TASK averaged −0.7 in oxides and fluorides. VASP gives the levels, and our own scripts find the band edges. Any check in GPAW calls Libxc through a wrapper of our own for LAK and HLE17, and makes some of its PAW files afresh."}, "values": {"band_gap_in_LAK_in_eV": 1.22, "excess_of_the_least_direct_gap_over_the_band_gap_in_LAK_in_eV": 0.01}, "structure": {"cell": {"a": 5.769, "b": 4.793, "c": 7.506, "beta": 112.53}, "sites": [["Cu", "4e", 0.1459, 0.0398, 0.42], ["P", "4e", 0.2448, 0.7202, 0.6996], ["P", "4e", 0.4072, 0.1164, 0.0807]], "relaxed_in": "r²SCAN", "starting_structure": "a measured one from the Crystallography Open Database"}, "notes_on_the_results": {"notes": ["Band gap in LAK, by VASP, on the structure that r²SCAN gave: 1.22 eV, indirect, from a point near k = (0.01, 0, −0.21) to a point near k = (0.04, 0, −0.19). At their nearest, the two edges' k-points lie 0.04 Å⁻¹ apart. The least direct gap is 1.23 eV, at a point near k = (0.01, 0, −0.2). Here k is in the reciprocal axes of the conventional cell.", "Band gap in r²SCAN itself, by our DFT code in the ground state: 1.00 eV, indirect, from a point near k = (0.02, 0, −0.23) to a point near k = (0.07, 0, 0.19)."]}, "run_times": {"this_calculation": ["VASP, LAK ground state and band-edge search (12 atoms, 48 k-points): 6.7 min on 16 vCPUs (Intel Xeon)."]}}